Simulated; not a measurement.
{"formula": "TaCrB3", "space_group": "Cmcm", "property": "magnetocrystalline anisotropy and orbital moments", "method": {"name": "r²SCAN with spin–orbit coupling, in the projected form, by second variation, summed by tetrahedra", "program": "dft", "known_error": "On 20 ferromagnetic metals in our tests, given their measured structures and orders, it had the measured easy direction for 16 and the anisotropy constant within a factor of two for 10, but another order can reverse its sign. r²SCAN has no unique form for spins that can tilt. On 60 random magnets with small cells, in the DFT code but with smearing, older PAW data and coarser k-meshes, the spin–orbit part in its multicollinear form, which we trust less, differed from the projected form's by a median of 21%, and had the other sign for 6. In the projected form, second variation came within 10% of self-consistent runs for 56 of the 58 of those that had both."}, "notes": ["In the calculated order, spins are opposed in half of the Cr–Cr pairs at 2.77 Å and in all at 3.02 Å. The real crystal's pattern can be another.", "With so heavy an element, second variation can be a third off a self-consistent result.", "The anisotropy is for 0 K, and includes the dipolar energy. We haven't tested the orbital moments against measurements.", "The remaining notes are on the crystal's structure and ground state.", "r²SCAN puts the magnetic metals Cr, Fe and Co too low in energy beside many of their compounds, so one that has been made can seem unstable, most of all where that element is among its competing phases.", "A non-collinear magnetic order, of which none was calculated, may be lower.", "r²SCAN can give a metal moments that are too large, or that the real one lacks, and can choose the wrong order."], "structure": {"cell": {"a": 3.237, "b": 18.404, "c": 3.025}, "sites": [["Ta", "4c", 0, 0.0736, 0.25], ["Cr", "4c", 0, 0.795, 0.25], ["B", "4c", 0, 0.3755, 0.25], ["B", "4c", 0, 0.4755, 0.25], ["B", "4c", 0, 0.6758, 0.25]], "relaxed_in": "r²SCAN", "starting_structure": "a calculated one from the Alexandria database"}, "values": {"anisotropy_constant_MJ_per_m3": 0.44, "anisotropy_energy_meV_per_magnetic_atom": 0.12, "easy_axis": "[0 −0.31 1]", "hard_axis": "[0 0.09 1]", "direction_is_clear_of_the_k_point_error": true, "orbital_moments_μB": {"spins along [0 −0.31 1]": {"Cr": 0.011}, "spins along a": {"Cr": 0.017}}}, "ground_state": {"method": "r²SCAN", "program": "dft", "energy_above_hull_meV_per_atom": 13, "magnetic_order": "antiferromagnetic"}, "notes_on_the_results": {"notes": ["Spin–orbit coupling is added to the collinear state by second variation. In r²SCAN the spin moments within atomic spheres are Cr ±1.63 μB.", "The easiest direction is [0 −0.31 1]. Spins along a cost 0.125 meV per magnetic atom more, and along [0 0.09 1], the hardest, 0.239. The barrier between the first two is K = 0.44 MJ/m³, to within about 0.04 from the k-points and how they are summed. The order has less symmetry than the crystal, and these directions are for one of its domains.", "In meV per magnetic atom, the energy along a less that along [0 −0.31 1] is made of +0.127 from spin–orbit coupling in second variation with smearing, +0.000 from removing the smearing and −0.002 from the dipolar fields between the atoms (without a sample's shape). Half the change in each element's spin–orbit energy is Ta +0.063, Cr +0.067, B +0.000. That splits what two elements cause together equally between them, and would add up to the first part if second order were exact.", "Orbital moments are means over a site's atoms, projected on orthogonalised (Löwdin) atomic orbitals, in second variation, and positive where parallel to the atom's spin.", "The dipolar part is summed over the spin density of the run without spin–orbit coupling. It leaves out each atom's field on itself, taking an atom to be all the points that lie nearest to it.", "In its projected form, r²SCAN sees the spin density only along the direction that is being tested, so a tilt of the spins away from that direction has no exchange field.", "The finest k-mesh has 7,290 points. The directions' energies are summed on it by tetrahedra, which have no smearing but converge more slowly with the k-mesh. The density, the spin and orbital moments and the elements' shares have a Gaussian smearing of 0.1 eV. The PAW data and the cutoff, of 528 eV, are the defaults of the DFT code."]}, "run_times": {"this_property": ["r²SCAN single point (20 atoms, 270 k-points, spin-polarised): 72 s on 8 vCPUs (Intel Xeon).", "NumPy and SciPy, dipolar sum over the spin density: 11 s on 8 vCPUs (Intel Xeon).", "r²SCAN single point with force-theorem magnetic anisotropy, continued from the converged state, 2 runs (20 atoms, 270 k-points, spin-polarised): 18 min (2,160-point k-mesh for the non-self-consistent bands) and 42 min (7,290-point k-mesh for the non-self-consistent bands) on 8 vCPUs (Intel Xeon).", "Together these used 8.2 vCPU-hours."]}}